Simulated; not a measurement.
{"formula": "Sr3TeS2", "space_group": "Immm", "property": "band gap", "method": {"name": "HSE06, without phonons or spin–orbit coupling, but for the values that name the coupling", "program": "dft", "known_error": "In our tests on 150 semiconductors to which it gave 1 to 4 eV, HSE06 missed the measured gap by 0.3 eV on average, and was up to about 1 eV too narrow in ionic ones."}, "notes": ["The change that spin–orbit coupling makes to the gap is from HSE06 made self-consistent with it.", "In our tests on 16 gaps under 4 eV, HSE06 with the coupling was 0.2 eV narrower than measured on average, and it can be 1 eV narrower in an ionic crystal.", "Coordinates of k are in the reciprocal axes of the conventional cell."], "structure": {"cell": {"a": 4.384, "b": 6.296, "c": 13.246}, "sites": [["Sr", "2a", 0, 0, 0], ["Sr", "4i", 0, 0, 0.3176], ["Te", "2d", 0.5, 0, 0.5], ["S", "4j", 0.5, 0, 0.165]], "relaxed_in": "r²SCAN+rVV10", "starting_structure": "a calculated one from the Alexandria database"}, "values": {"band_gap_eV": 2.64, "gap_type": "indirect", "valence_top_at": "Γ", "conduction_bottom_at": "zone-boundary point k = (0.5, 0, 0.5)", "least_direct_gap_eV": 3.0, "least_direct_gap_at": "zone-boundary point k = (0, 0, 1)", "band_gap_with_spin_orbit_eV": 2.53, "least_direct_gap_with_spin_orbit_eV": 2.87}, "ground_state": {"method": "r²SCAN+rVV10", "program": "dft", "energy_above_hull_meV_per_atom": 55, "band_gap_eV": 2.18, "band_gap_with_spin_orbit_eV": 2.08, "magnetic_order": "none"}, "run_times": {"this_property": ["HSE06 single point with band energies, 2 runs (6 atoms): 9 s (32 k-points, bands at 1 k-point) and 10 s (48 k-points, bands at 3 k-points) on 16 vCPUs (AMD EPYC).", "HSE06+SOC single point with band energies (6 atoms, 32 k-points, bands at 1 k-point): 31 s on 16 vCPUs (AMD EPYC).", "Together these used 13 vCPU-minutes."]}}